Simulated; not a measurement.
{"formula": "SrCaMnGaO5", "space_group": "C2", "property": "electronic permittivity and Born charges", "method": {"name": "HSE06 perturbation theory, with the ions held, on the structure from r²SCAN+U (U = 1.7 eV on Mn), in its magnetic order", "program": "dft", "known_error": "In our tests of HSE06 on 15 magnetic insulators, beside four in which it gave no value or didn't finish, the electronic permittivity was typically 6% from the measured one, and no crystal's mean error was much over 10%, except in two compounds of Eu, whose values were 20 and 51% too high."}, "notes": ["The indices and the reflectance, at normal incidence, hold well below the gap and above the vibrations, and the polarisability is by Clausius and Mossotti's relation. A single permittivity is a mean over directions, and the single index and the reflectance follow from the mean electronic permittivity. The principal indices are listed lowest first, and the birefringence is their spread.", "Tensors have x along a and y in the plane of a and b, and a Born tensor is that of the atom at its site's listed position, with a row for each direction of the field. An element's sites are numbered in the structure's order.", "The structure's stability wasn't tested in HSE06.", "The remaining notes are on the crystal's structure and ground state.", "In our tests on oxides, the gap in r²SCAN with a U missed measured ones by 0.5 eV on average, and was about as often too wide as too narrow.", "r²SCAN+U can choose the wrong magnetic order, or give one to a crystal that really has none."], "caution": "Some of these results are doubtful; see the notes after them.", "values": {"electronic_permittivity": 3.93, "refractive_index": 1.98, "principal_refractive_indices": [1.919, 2.007, 2.021], "birefringence": 0.102, "reflectance_below_the_gap": 0.109, "electronic_polarisability_Å3_per_formula_unit": 13.6, "electronic_permittivity_tensor": [[3.72, 0, -0.11], [0, 4.03, 0], [-0.11, 0, 4.05]], "born_charges_e": [{"site": "Sr", "mean": 2.45, "tensor": [[2.42, -0.05, -0.03], [-0.07, 2.43, -0.04], [0.05, -0.01, 2.51]]}, {"site": "Ca", "mean": 2.4, "tensor": [[2.4, -0.04, 0.03], [-0.08, 2.36, 0.03], [-0.07, 0, 2.43]]}, {"site": "Mn1", "mean": 3.95, "tensor": [[2.91, 0, -0.83], [0, 4.33, 0], [-0.41, 0, 4.62]]}, {"site": "Mn2", "mean": 3.97, "tensor": [[3.04, 0, -0.47], [0, 4.41, 0], [-0.86, 0, 4.46]]}, {"site": "Ga", "mean": 2.68, "tensor": [[2.95, 0.09, 0.26], [-0.09, 2.65, 0.18], [0.22, -0.04, 2.45]]}, {"site": "O1", "mean": -2.53, "tensor": [[-1.76, -0.4, 0.45], [-0.41, -2.9, 1.27], [0.46, 1.24, -2.94]]}, {"site": "O2", "mean": -2.55, "tensor": [[-1.81, 0.41, 0.45], [0.42, -2.86, -1.27], [0.46, -1.25, -2.98]]}, {"site": "O3", "mean": -2.15, "tensor": [[-2.78, -0.18, -0.03], [-0.17, -1.83, -0.06], [0.05, 0.01, -1.85]]}, {"site": "O4", "mean": -2.15, "tensor": [[-2.35, -0.06, -0.47], [-0.09, -1.87, -0.03], [-0.54, -0.07, -2.24]]}, {"site": "O5", "mean": -2.1, "tensor": [[-2.05, -0.1, -0.01], [-0.1, -2.34, 0.41], [0, 0.36, -1.92]]}]}, "structure": {"cell": {"a": 16.668, "b": 5.318, "c": 5.486, "beta": 108.98}, "sites": [["Sr", "4c", 0.1153, 0, 0.0989], ["Ca", "4c", 0.1075, 0.5091, 0.6303], ["Mn", "2a", 0, 0.497, 0], ["Mn", "2b", 0, 0.9973, 0.5], ["Ga", "4c", 0.2498, 0.0369, 0.6825], ["O", "4c", 0.0076, 0.2517, 0.2631], ["O", "4c", 0.0076, 0.7443, 0.258], ["O", "4c", 0.1441, 0.9514, 0.6841], ["O", "4c", 0.1464, 0.4844, 0.076], ["O", "4c", 0.2398, 0.3871, 0.6173]], "relaxed_in": "r²SCAN+U (U = 1.7 eV on Mn)", "starting_structure": "a calculated one from the Materials Project"}, "ground_state": {"method": "r²SCAN+U", "program": "dft", "energy_above_hull_meV_per_atom": 1, "magnetic_order": "ferrimagnetic"}, "notes_on_the_results": {"notes": ["Those differ slightly, which adds to the error of any difference between the runs, and can by itself fail a check.", "The field's k-mesh was a little too coarse. So HSE06's response is corrected by half of the change that PBEsol+U shows from that mesh to a converged one, since HSE06's electronic permittivity changed by about that share in our tests. Uncorrected, the mean electronic permittivity is 3.88.", "Where the gap without exact exchange is narrow or closed, as it is here, HSE06's electronic permittivity can be far off.", "The remaining notes are on the crystal's structure and ground state.", "Its opposed Mn moments are equal, as in an antiferromagnet, and it counts as ferrimagnetic only because no symmetry relates their sites.", "Against the structure on which the magnetic orders were first compared, the lowest one's relaxation strains the crystal by up to 2.4% and shifts atoms by up to 0.05 Å."]}, "run_times": {"this_property": ["HSE06 single point (18 atoms, 24 k-points, spin-polarised): 6.2 min on 16 vCPUs (Intel Xeon).", "HSE06 DFPT permittivity and Born charges with their ground state (18 atoms, 24 k-points, spin-polarised): 20 min on 32 vCPUs (Intel Xeon).", "PBEsol+U single point, 4 runs (18 atoms, spin-polarised): from 16 s (24 k-points, light settings) to 47 s (36 k-points) on 4 vCPUs (Intel Xeon), summing to 1.8 min.", "PBEsol+U single point (18 atoms, 200 k-points, spin-polarised): 42 s on 16 vCPUs (Intel Xeon).", "PBEsol+U search for the lowest filling of the orbitals, 2 runs (18 atoms, 15 k-points, spin-polarised, light settings): 15 to 24 s each on 4 vCPUs (Intel Xeon).", "PBEsol+U single point with band energies, 3 runs (18 atoms, 200 k-points, spin-polarised): from 35 s (bands at 11 k-points) to 96 s (bands at 106 k-points) on 16 vCPUs (Intel Xeon), summing to 2.9 min.", "PBEsol+U DFPT permittivity and Born charges with their ground state (18 atoms, 24 k-points, spin-polarised): 2.0 min on 16 vCPUs (Intel Xeon).", "PBEsol+U DFPT permittivity and Born charges with their ground state (18 atoms, 96 k-points, further k-points of its own for the field's response, spin-polarised): 2.6 min on 16 vCPUs (Intel Xeon).", "Together these used 15 vCPU-hours."]}}